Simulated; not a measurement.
{"material": "amorphous Zn₅₅Sn₂₁Ga₁₃Al₁₁ oxide", "nominal_atomic_percent": {"Al": 4.72, "Ga": 5.58, "O": 57.08, "Sn": 9.01, "Zn": 23.61}, "how_its_cells_were_made": "The learned potential PET-MAD-S 1.6 cooled 6 melts of about 99 atoms (starting temperature 3100 to 3500 K) at 69 to 230 K/ps, with its pressure corrected to DFT's, to 45% of their starting temperature, and then to 300 K in a few ps. VASP, in r²SCAN+rVV10 without spin, then relaxed each glass's atoms and volume at 0 K. Springs kept the hot anions from pairing. So fast a quench leaves more disorder than a real glass has, and the composition may really crystallise or unmix.", "cell": "Number 5 of 6. One cell's values scatter about the glass's.", "atoms_in_the_cell": {"Al": 5, "Ga": 5, "O": 57, "Sn": 9, "Zn": 24}, "structure": {"method": "A learned potential's quench, last relaxed in r²SCAN+rVV10 by our DFT code.", "cubic_cell_side_angstrom": 10.625, "positions_angstrom": {"Al": [[2.91, 0.34, 7.72], [4.41, 8.62, 0.55], [3.85, 7.4, 3.01], [0.08, 3.17, 3.5], [5.09, 0.87, 6.12]], "Ga": [[10.61, 5.94, 5.14], [10.16, 6.52, 9.54], [7.47, 2.38, 6.12], [9.02, 6.3, 2.23], [7.97, 9.64, 5.85]], "O": [[6.95, 0.54, 6.32], [10.29, 6.06, 0.72], [2.46, 1.04, 9.23], [4.09, 8.02, 4.71], [4.4, 6.93, 1.2], [8.38, 6.66, 9.01], [3.58, 7.41, 7.46], [5.49, 4.95, 8.21], [7.12, 8.88, 4.35], [8.17, 2.95, 8.3], [3.27, 1.53, 6.47], [7.4, 5.35, 2.48], [0.91, 1.82, 4.52], [8.16, 7.74, 1.33], [9.61, 4.36, 2.62], [10.05, 0.66, 7.98], [5.37, 2.45, 9.5], [4.59, 10.4, 7.5], [7.09, 0.15, 1.95], [9.56, 1.89, 2.71], [1.98, 0.78, 1.99], [4.76, 0.49, 4.39], [1.14, 3.31, 2.0], [4.96, 10.23, 10.43], [9.28, 8.49, 6.6], [10.53, 9.47, 2.2], [6.53, 6.19, 6.0], [4.31, 1.35, 1.48], [3.48, 3.09, 3.99], [7.26, 0.24, 9.58], [2.2, 6.92, 2.62], [5.87, 3.22, 2.15], [9.11, 2.97, 5.78], [0.84, 4.37, 4.64], [7.25, 2.32, 4.09], [6.85, 8.65, 7.28], [0.23, 5.05, 8.71], [0.37, 8.17, 9.33], [5.61, 2.64, 6.22], [3.23, 4.44, 6.78], [9.29, 5.62, 6.37], [1.87, 9.59, 7.32], [3.6, 4.4, 1.23], [4.34, 9.1, 2.33], [7.79, 2.48, 0.46], [9.92, 6.91, 3.74], [1.28, 6.75, 6.18], [9.32, 0.04, 4.95], [6.27, 5.3, 0.0], [10.5, 2.55, 10.3], [9.77, 0.02, 0.09], [2.67, 8.96, 0.05], [4.95, 6.05, 3.52], [1.77, 9.37, 4.37], [5.52, 7.93, 9.79], [0.87, 2.9, 7.11], [2.68, 6.08, 9.66]], "Sn": [[8.9, 1.44, 9.49], [3.01, 2.72, 2.09], [8.02, 6.96, 7.07], [6.03, 1.34, 0.42], [7.91, 3.32, 2.41], [2.56, 8.24, 5.92], [2.21, 3.11, 5.6], [5.95, 9.6, 8.72], [5.43, 5.17, 1.81]], "Zn": [[9.72, 4.01, 7.4], [3.04, 0.33, 0.28], [3.17, 10.41, 3.37], [0.65, 9.21, 0.39], [1.06, 2.23, 8.83], [6.77, 3.88, 9.34], [4.62, 5.98, 9.57], [0.76, 8.01, 3.13], [10.24, 1.45, 6.16], [1.91, 5.47, 7.82], [0.02, 4.19, 0.65], [0.16, 1.26, 1.29], [8.21, 0.68, 3.53], [8.63, 9.58, 1.35], [4.59, 3.25, 7.85], [5.88, 9.91, 3.28], [6.14, 7.25, 4.5], [7.18, 7.02, 10.51], [0.35, 0.0, 3.85], [4.74, 5.94, 6.72], [10.49, 9.38, 7.83], [2.43, 6.02, 0.95], [2.41, 7.95, 8.99], [5.32, 2.51, 4.01]]}}, "density": {"method": "The volume that VASP's r²SCAN+rVV10 gave after the learned potential's quench.", "known_error": "It was 4% from the measured density (root mean square) in 45 oxide glasses and dense films.", "g_per_cm3": 5.58}, "thermal_conductivity": {"method": "Calculated by the harmonic theory of Allen and Feldman, in r²SCAN+rVV10 without spin, by our plane-wave PAW DFT code. That relaxed the cell's atoms again at its volume, to 0.003 eV/Å, and found its force constants by perturbation theory, at 500 eV and Γ. They were interpolated to 4×4×4 wavevectors, with the long-ranged forces of the Born charges. A mode's diffusivity sums its couplings to the others by the heat flux, and we gave that sum's delta function a Gaussian's standard deviation of 1.1 meV, which is four spacings of the lower half of the modes. The modes have Bose–Einstein statistics, and the structure is frozen at every temperature. Anharmonicity, the long free paths of sound waves, any electrons' heat and a film's interfaces are left out.", "known_error": "It usually reads low, and it failed its check on films. For about 55 bulk oxide glasses at room temperature, it gave a median 0.8 of the measured value, and 0.65 to 1.1 for eight in ten. About a quarter of those were measured as diffusivities, which we multiplied by our own heat capacities. For 19 oxide and nitride films the median was 0.8 too, but that range was 0.5 to 1.6, and it predicted the changes between one laboratory's films no better than assuming none. In–Zn and In–Ga–Zn oxides read 0.45 to 0.75, and no oxide of Hf or Zr could be checked. Other temperatures are nearly unchecked, and the cold values can be much lower still, as Si₃N₄'s was at 100 K.", "at_300_k_w_per_m_k": 0.822, "along_x_y_and_z_at_300_k_w_per_m_k": [0.908, 0.751, 0.807], "by_temperature_w_per_m_k": {"100 K": 0.449, "150 K": 0.595, "200 K": 0.698, "250 K": 0.77, "300 K": 0.822, "400 K": 0.886, "500 K": 0.921, "600 K": 0.942}}, "dielectric_response": {"method": "Perturbation theory in r²SCAN+rVV10 by our DFT code, on a shifted 2×2×2 mesh, with the ions' part from the harmonic modes at Γ. One soft mode can dominate that part in a cell.", "known_error": "These weren't themselves checked against measurements. In 356 oxide cells both constants were a median 2% above those of a method in VASP, whose static constant erred by about 25% against measured oxides. That one was 1.6 to 1.8 times too high for five of nine films with much La or Zr, and only 0.4 to 0.6 of the four highest measured constants, those of Nb₂O₅, SrTa₂O₆, LaLuO₃ and a bismuth borate.", "electronic_dielectric_constant": 3.96, "static_dielectric_constant": 14.7, "mean_born_charges_e": {"Al": 2.82, "Ga": 2.96, "O": -2.03, "Sn": 3.95, "Zn": 2.13}}, "notes_on_the_results": {"remarks": ["1 of the 6 melts showed Bragg peaks at first, and ended amorphous only when cooled again, faster."]}, "run_times": ["r²SCAN+rVV10 relaxation, perturbation theory with a field and Allen–Feldman sums in our DFT code (100 atoms): 604 s on 16 vCPUs (AMD EPYC)."]}